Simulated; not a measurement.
{"formula": "Ag2Se2O7", "space_group": "C2/m", "property": "refractive index and optical absorption", "method": {"name": "r²SCAN by independent particles, moved to HSE06's gap, without excitons, local fields, phonons or spin–orbit coupling", "program": "dft", "known_error": "In our tests on 54 crystals with direct gaps over 1.2 eV, it missed the refractive index measured below the gap by 3% on average, while Abbe numbers were about a quarter too high, and absorption near the edge was often only half the measured."}, "notes": ["The onsets share the error of HSE06's gap. In our tests on 80 compounds of Cu or Ag, HSE06 missed the measured gap by 0.35 eV on average, and was usually too narrow.", "The remaining notes are on the crystal's structure and ground state.", "r²SCAN puts Cu's and Ag's filled d levels too high, so such a compound's gap is typically 0.8 to 1.5 eV too narrow, and can close."], "caution": "Some of these results are doubtful; see the notes after them.", "structure": {"cell": {"a": 7.295, "b": 9.28, "c": 4.999, "beta": 99.85}, "sites": [["Ag", "4g", 0, 0.2997, 0], ["Se", "4i", 0.2263, 0, 0.4151], ["O", "2c", 0, 0, 0.5], ["O", "4i", 0.3648, 0, 0.7075], ["O", "8j", 0.2344, 0.1472, 0.2394]], "relaxed_in": "r²SCAN", "starting_structure": "a calculated one from the Alexandria database"}, "values": {"refractive_index_at_long_wavelengths": 1.98, "electronic_permittivity": 3.94, "refractive_index_at_589_nm": 2.1, "refractive_index_at_589_nm_by_polarisation": {"along b": 2.05, "at 27° from c": 2.06, "at 17° from a": 2.19}, "birefringence_at_long_wavelengths": 0.095, "birefringence_at_589_nm": 0.146, "abbe_number": null, "onset_of_direct_absorption_at_1_per_μm_eV": 2.66, "onset_above_band_gap_eV": 0.7, "onset_of_direct_absorption_at_10_per_μm_eV": 3.25, "direct_absorption_at_589_nm_per_μm": 0, "efficiency_of_an_ideal_solar_cell_0.5_μm_thick_by_direct_absorption_percent": 7.2}, "ground_state": {"method": "r²SCAN", "program": "dft", "energy_above_hull_meV_per_atom": 57, "magnetic_order": "none"}, "notes_on_the_results": {"notes": ["Every transition is moved up by 1.31 eV, which makes the least direct gap 2.45 eV, as in HSE06. The band gap in HSE06 is 1.96 eV, and without phonons nothing is absorbed between the two.", "The transition across r²SCAN's least direct gap, at Γ, is forbidden or nearly so: its Kane energy 2|p|²/m is under 0.01 eV. The first transition at that point whose mean Kane energy is 1 eV or more lies 2.67 eV higher.", "Some polarisation reaches 1 per μm at 2.58 eV, and at 2.87 eV all of them do, a spread of 0.29 eV. The first polarisation lies along b and the last at 36° from c, 90° apart.", "Up to 9 eV, the mean ε₂, smoothed by 0.1 eV, has peaks of 3.6 at 4.0 eV, 2.5 at 6.3 eV, 2.2 at 7.5 eV and 2.5 at 8.6 eV.", "The mean index rises by 0.1435 from 656 to 486 nm, for an Abbe number of 7.7, which doesn't count, since the crystal absorbs at or near those wavelengths.", "Sunlight (AM1.5G) offers 15.4 mA/cm² above the band gap of 1.96 eV, of which a film 500 nm thick on a mirror, with no reflection at its front, absorbs 4.8 by direct transitions. With only the radiative loss of a perfect absorber with that gap, a film's efficiency would be 7.2%. With so indirect a gap a real film also absorbs with a phonon's help, as silicon does, and could be far more efficient. That is as uncertain as the absorption near the edge.", "The shift exceeds the gap that it corrects, so the strength of the absorption near the edge is uncertain. Local fields, which are strong in a molecule or a molecular ion, would lower the index most along its bonds, and can halve the birefringence.", "The remaining notes are on the crystal's structure and ground state.", "Another structure of this formula, one built by analogy with a form of Ag₂S₂O₇, in space group P-1, lies 37 meV per atom below the crystal."]}, "run_times": {"this_property": ["HSE06 single point with band energies (11 atoms, 96 k-points, bands at 1 k-point): 22 s on 16 vCPUs (AMD EPYC).", "r²SCAN single point with independent-particle optics (11 atoms, 192 k-points, 96-point k-mesh for the optics, 92 bands, k·p interpolation between the k-points): 57 s on 4 vCPUs (AMD EPYC).", "r²SCAN single point with independent-particle optics (11 atoms, 192 k-points, 1 k-point for the optics, 15 empty bands): 27 s on 4 vCPUs (AMD EPYC).", "Together these used 11 vCPU-minutes."]}}